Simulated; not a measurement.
{"formula": "AgInHfS4", "space_group": "Imma", "property": "electric field gradients and quadrupole couplings", "method": {"name": "r²SCAN", "program": "dft", "known_error": "In our tests on 74 crystals, 83 quadrupole couplings of various elements lay typically 10% from the measured ones, and within 25% four times in five, though small ones can be far off."}, "notes": ["The gradients are for atoms at rest. Vzz is the tensor's principal value of largest size. A coupling is the size of eQVzz/h, for the isotope's tabulated quadrupole moment Q (Stone, IAEA, INDC(NDS)-0833, 2021). A site's number counts its element's sites in the structure's order.", "Spin–orbit coupling is left out, which can move the gradients at and beside In and Hf. In our tests it moved some heavy elements' by next to nothing, and Bi's in Bi₂Se₃ by over half.", "The remaining notes are on the crystal's structure and ground state.", "r²SCAN puts Cu's and Ag's filled d levels too high, so such a compound's gap is typically 0.6 to 1.1 eV too narrow, and can close."], "caution": "Some of these results are doubtful; see the notes after them.", "values": {"sites": {"Ag": {"Vzz_1e21_V_per_m2": 1.21, "asymmetry": 0.08}, "In": {"Vzz_1e21_V_per_m2": 8.99, "asymmetry": 0.33, "Vzz_axis": "towards a neighbouring S", "isotope": "115In", "quadrupole_coupling_size_MHz": 168, "highest_NQR_line_MHz": 27.7}, "Hf": {"Vzz_1e21_V_per_m2": -3.82, "asymmetry": 0.88, "isotope": "177Hf", "quadrupole_coupling_size_MHz": 312, "highest_NQR_line_MHz": 61.2}, "S1": {"Vzz_1e21_V_per_m2": -1.82, "asymmetry": 0.94, "isotope": "33S", "quadrupole_coupling_size_MHz": 3.05, "highest_NQR_line_MHz": 1.74}, "S2": {"Vzz_1e21_V_per_m2": -3.64, "asymmetry": 0.89, "isotope": "33S", "quadrupole_coupling_size_MHz": 6.11, "highest_NQR_line_MHz": 3.43}}}, "structure": {"cell": {"a": 7.488, "b": 7.605, "c": 11.055}, "sites": [["Ag", "4e", 0, 0.25, 0.6219], ["In", "4a", 0, 0, 0], ["Hf", "4c", 0.25, 0.25, 0.25], ["S", "8h", 0, 0.0212, 0.2471], ["S", "8i", 0.2347, 0.25, 0.0169]], "relaxed_in": "r²SCAN", "starting_structure": "a calculated one from the Alexandria database"}, "ground_state": {"method": "r²SCAN", "program": "dft", "energy_above_hull_meV_per_atom": 17, "magnetic_order": "none"}, "notes_on_the_results": {"notes": ["By Löwdin's projections, In's p orbital along the axis of Vzz holds 0.49 electrons, and the two across it 0.52 each on average. These counts move charge from anions to cations, so they compare only between sites with like neighbours, and to about 0.03 electron. In our tests an imbalance of under 0.2 electron followed the gradient poorly.", "Where the asymmetry is near 1, Vzz's sign and axis say little."]}, "run_times": {"this_property": ["r²SCAN single point with electric field gradients (14 atoms, 5×5×5 k-mesh): 22 s on 4 vCPUs (AMD EPYC).", "r²SCAN single point (14 atoms, 5×5×5 k-mesh): 29 s on 4 vCPUs (AMD EPYC).", "Together these used 3.4 vCPU-minutes."]}}